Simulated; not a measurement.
{"material": "amorphous Al₀.₈Y₀.₂O₁.₂₉N₀.₁₄ on AlGaAs₂", "family": "amorphous insulators on silicon, germanium and other cubic channels", "design": {"channel": "AlGaAs2", "host": "Al", "guest": "Y", "share": 0.2, "nitrogen": 0.1}, "what": "one periodic stack of amorphous Al₀.₈Y₀.₂O₁.₂₉N₀.₁₄ and AlGaAs₂(001), with two interfaces", "formula": "Al72Ga24Y12As40N10O87", "method": "A stack is periodic, with two abrupt interfaces on AlGaAs₂(001), and has no native oxide, interlayer, hydrogen or fixed charge. Both of the channel's faces end in Al and Ga. The insulator has just enough extra anions to take the electrons of the faces' cut bonds. The channel is an unstrained, ordered cell of eight atoms, and not a random alloy. The insulator was melted and quenched between the faces by the learned potential PET-MAD, with every mass set to 25 u, under restraints that keep the channel whole, its back bonds free of anions, the anions apart and the film unpolarised. Then r²SCAN relaxed it for up to about eight steps at one k-point, with the channel's inner planes held, and lined up the two sides by the potentials at their atoms. The insulator's edges are medians over 6 cells of the glass alone, which PET-MAD quenched and r²SCAN relaxed. They are from PBE0 with 1/ε∞ of exact exchange, in one snapshot of PET-MAD's zero-point and 300 K vibrations. The channel's edges are HSE06's at r²SCAN's lattice, with the valence edge raised as spin–orbit coupling raises r²SCAN's. The code is our DFT code, but for the channel's lattice and spin–orbit shift and the glass's ε∞, which are VASP's.", "check_against_measurements": {"summary": "This method failed its check, against internal photoemission from one group on 12 channels and photoemission from seven groups on silicon. Between channels, a change in the insulator's conduction edge over the channel's valence edge was 0.68 eV off (root mean square), where 0.5 was allowed and predicting no change gives 0.70. A change of insulator was 0.69 eV off for electrons, against 0.64, and 0.87 for holes, against 0.92. Without silica, both were about twice as far off as predicting no change. Against internal photoemission, the conduction edges of insulators other than silica lay 0.5 eV too low on silicon, on average, and 0.5 eV too high on germanium. Barriers for holes were 0.7 eV too high on average, and Al₂O₃'s and HfO₂'s on silicon 0.9 to 2.3 eV too high. Nine of the alloy channels weren't compared, SiGe among them. The channel's gap, which the barrier for electrons subtracts, is unchecked, as are the density, the permittivity and the bonds.", "properties": {}}, "caveats": ["The potential feels no long-range field, and it sets where the ions near the interface end up, and so the interface's dipole. Melting eight pairs again in r²SCAN moved their mean barriers by up to 0.7 eV, and the standard errors leave that out.", "A stack has a gap if r²SCAN gives it over 0.3 eV at its one k-point. The others are averaged in, and the mean is unsound if they are the majority.", "By our own rule, a cell is partly crystallised if its cations' strongest Bragg peak is over half a perfect crystal's. Glassy ones have 0.15 to 0.4 of it, and some lie between.", "The hybrid's gaps of these glasses can miss those of real films by about 2 eV either way. Silica's is 9.9 eV against a measured 8.9 (Afanas'ev and Stesmans, 2000)."], "this_stack": {"electron_barrier_ev": 1.125, "hole_barrier_ev": 3.231, "r2scan_gap_at_one_k_point_ev": 1.777}, "mean_of_all_stacks": {"electron_barrier_ev": 1.292, "hole_barrier_ev": 3.066, "percent_with_a_gap": 100.0}, "partly_crystallised": false, "strongest_bragg_peak_of_the_cations": 0.219, "mean_atom_of_the_channel_faces": {"bonds_to_insulator_anions": 2.0, "bonds_to_insulator_cations": 0.25, "bonds_along_the_face": 0.0, "share_with_under_four_bonds": 0.125}, "largest_force_left_ev_angstrom": 0.083, "quench_ps": 13.8, "structure_from_learned_potential": {"lattice_angstrom": [[11.347, 0.0, 0.0], [0.0, 11.347, 0.0], [0.0, 0.0, 31.477]], "sites_fractional": [["Al", 0.0162, 0.0291, 0.4442], ["Ga", 0.241, 0.2364, 0.4438], ["Al", 0.9999, 0.4881, 0.4783], ["Ga", 0.241, 0.7704, 0.4523], ["Al", 0.4651, 0.9771, 0.4512], ["Ga", 0.7994, 0.3088, 0.4448], ["Al", 0.5087, 0.522, 0.4499], ["Ga", 0.7311, 0.7335, 0.4452], ["As", 0.1143, 0.3819, 0.4099], ["As", 0.3777, 0.1206, 0.4024], ["As", 0.1224, 0.8836, 0.4014], ["As", 0.3589, 0.6251, 0.4083], ["As", 0.6253, 0.3816, 0.4074], ["As", 0.8733, 0.1396, 0.4045], ["As", 0.6205, 0.8828, 0.4071], ["As", 0.8885, 0.6189, 0.4123], ["Al", 0.0074, 0.2578, 0.36], ["Ga", 0.2513, 0.9996, 0.3576], ["Al", 0.9976, 0.7473, 0.3619], ["Ga", 0.2433, 0.4966, 0.3625], ["Al", 0.5039, 0.2505, 0.3606], ["Ga", 0.7464, 0.0025, 0.3613], ["Al", 0.4945, 0.7484, 0.3628], ["Ga", 0.7584, 0.5079, 0.362], ["As", 0.1246, 0.125, 0.3154], ["As", 0.3754, 0.375, 0.3154], ["As", 0.1246, 0.625, 0.3154], ["As", 0.3754, 0.875, 0.3154], ["As", 0.6246, 0.125, 0.3154], ["As", 0.8754, 0.375, 0.3154], ["As", 0.6246, 0.625, 0.3154], ["As", 0.8754, 0.875, 0.3154], ["Al", 0.0, 0.0, 0.2704], ["Ga", 0.25, 0.25, 0.2704], ["Al", 0.0, 0.5, 0.2704], ["Ga", 0.25, 0.75, 0.2704], ["Al", 0.5, 0.0, 0.2704], ["Ga", 0.75, 0.25, 0.2704], ["Al", 0.5, 0.5, 0.2704], ["Ga", 0.75, 0.75, 0.2704], ["As", 0.1246, 0.375, 0.2253], ["As", 0.3754, 0.125, 0.2253], ["As", 0.1246, 0.875, 0.2253], ["As", 0.3754, 0.625, 0.2253], ["As", 0.6246, 0.375, 0.2253], ["As", 0.8754, 0.125, 0.2253], ["As", 0.6246, 0.875, 0.2253], ["As", 0.8754, 0.625, 0.2253], ["Al", 0.0, 0.25, 0.1802], ["Ga", 0.25, 0.0, 0.1802], ["Al", 0.0, 0.75, 0.1802], ["Ga", 0.25, 0.5, 0.1802], ["Al", 0.5, 0.25, 0.1802], ["Ga", 0.75, 0.0, 0.1802], ["Al", 0.5, 0.75, 0.1802], ["Ga", 0.75, 0.5, 0.1802], ["As", 0.1246, 0.125, 0.1352], ["As", 0.3754, 0.375, 0.1352], ["As", 0.1246, 0.625, 0.1352], ["As", 0.3754, 0.875, 0.1352], ["As", 0.6246, 0.125, 0.1352], ["As", 0.8754, 0.375, 0.1352], ["As", 0.6246, 0.625, 0.1352], ["As", 0.8754, 0.875, 0.1352], ["Al", 0.0066, 0.9946, 0.0902], ["Ga", 0.2456, 0.2524, 0.0891], ["Al", 0.0022, 0.497, 0.0876], ["Ga", 0.2461, 0.7519, 0.0869], ["Al", 0.488, 0.0081, 0.0903], ["Ga", 0.7512, 0.2552, 0.0901], ["Al", 0.5042, 0.497, 0.0881], ["Ga", 0.7502, 0.7474, 0.0937], ["As", 0.1135, 0.3587, 0.0402], ["As", 0.366, 0.1299, 0.0423], ["As", 0.1204, 0.8779, 0.0373], ["As", 0.3716, 0.6198, 0.0433], ["As", 0.6401, 0.3818, 0.0418], ["As", 0.8941, 0.1355, 0.0492], ["As", 0.6112, 0.8652, 0.0516], ["As", 0.8736, 0.6341, 0.0469], ["Al", 0.003, 0.2236, 0.9786], ["Ga", 0.2198, 0.0329, 0.9915], ["Al", 0.9862, 0.7476, 0.995], ["Ga", 0.2659, 0.4657, 0.0016], ["Al", 0.5037, 0.2564, 0.0018], ["Ga", 0.7619, 0.9892, 0.0275], ["Al", 0.5156, 0.7277, 0.0003], ["Ga", 0.747, 0.5387, 0.9948], ["Al", 0.8248, 0.1456, 0.6025], ["O", 0.4555, 0.3223, 0.8408], ["Al", 0.1035, 0.2994, 0.6156], ["Al", 0.6741, 0.9326, 0.6358], ["O", 0.5878, 0.1571, 0.9701], ["Al", 0.9197, 0.6513, 0.9183], ["Y", 0.3827, 0.0492, 0.6427], ["O", 0.3666, 0.0716, 0.5743], ["O", 0.3699, 0.8656, 0.4679], ["Al", 0.798, 0.661, 0.6314], ["Al", 0.9275, 0.8916, 0.6031], ["Al", 0.8445, 0.3575, 0.6566], ["Al", 0.3333, 0.947, 0.842], ["N", 0.2415, 0.4892, 0.9398], ["Al", 0.9844, 0.1937, 0.7674], ["O", 0.899, 0.7921, 0.949], ["O", 0.7402, 0.4455, 0.631], ["O", 0.3687, 0.1787, 0.6978], ["O", 0.0718, 0.5247, 0.7183], ["Y", 0.5968, 0.6466, 0.5315], ["O", 0.1589, 0.7093, 0.6723], ["O", 0.9314, 0.5929, 0.6454], ["O", 0.3294, 0.4272, 0.5696], ["O", 0.6196, 0.6349, 0.9786], ["Al", 0.475, 0.4078, 0.5507], ["Al", 0.5592, 0.6087, 0.7965], ["O", 0.9391, 0.0483, 0.5909], ["Y", 0.3465, 0.8945, 0.5375], ["Al", 0.0544, 0.4183, 0.8262], ["O", 0.4748, 0.7652, 0.5596], ["O", 0.9131, 0.4522, 0.8489], ["O", 0.3091, 0.8534, 0.6136], ["O", 0.3183, 0.9905, 0.9477], ["Y", 0.089, 0.7321, 0.8278], ["O", 0.1832, 0.896, 0.8436], ["O", 0.4154, 0.8832, 0.8818], ["O", 0.8738, 0.3894, 0.4889], ["O", 0.6489, 0.6487, 0.656], ["N", 0.6545, 0.5343, 0.8357], ["Al", 0.9474, 0.4584, 0.744], ["O", 0.7658, 0.7641, 0.7229], ["Al", 0.0596, 0.8812, 0.5186], ["O", 0.9964, 0.3465, 0.7798], ["Al", 0.5737, 0.4167, 0.8623], ["Y", 0.8316, 0.4299, 0.5668], ["O", 0.0372, 0.6274, 0.9663], ["Y", 0.7652, 0.8638, 0.8338], ["Al", 0.3781, 0.2064, 0.8687], ["O", 0.6878, 0.8498, 0.9012], ["Al", 0.6097, 0.1919, 0.5931], ["Al", 0.6418, 0.183, 0.8668], ["Al", 0.3998, 0.3663, 0.791], ["O", 0.1109, 0.135, 0.4681], ["Al", 0.1311, 0.809, 0.7153], ["N", 0.176, 0.4281, 0.6428], ["O", 0.0784, 0.8945, 0.6201], ["O", 0.2739, 0.2848, 0.7766], ["Y", 0.2435, 0.0958, 0.7713], ["Y", 0.0811, 0.0473, 0.8682], ["O", 0.8445, 0.1354, 0.7531], ["O", 0.9639, 0.9428, 0.4838], ["O", 0.0947, 0.1057, 0.9626], ["O", 0.524, 0.8282, 0.7231], ["O", 0.5151, 0.2561, 0.5535], ["N", 0.1435, 0.4856, 0.5058], ["Al", 0.4418, 0.7646, 0.6153], ["Al", 0.1593, 0.1541, 0.5205], ["Al", 0.5324, 0.8848, 0.7743], ["O", 0.2822, 0.1003, 0.8463], ["Al", 0.3885, 0.4237, 0.9305], ["Al", 0.8129, 0.5579, 0.8298], ["O", 0.1248, 0.2652, 0.5595], ["O", 0.7192, 0.0856, 0.8998], ["O", 0.9132, 0.9484, 0.8793], ["O", 0.5858, 0.7623, 0.8071], ["Al", 0.8509, 0.8784, 0.6902], ["O", 0.5153, 0.4195, 0.6748], ["O", 0.7681, 0.9921, 0.9681], ["O", 0.06, 0.1053, 0.8043], ["O", 0.1274, 0.3299, 0.8614], ["Al", 0.8885, 0.7217, 0.7529], ["O", 0.1428, 0.0104, 0.545], ["Al", 0.3397, 0.8457, 0.93], ["O", 0.5272, 0.8878, 0.634], ["O", 0.9752, 0.7993, 0.7151], ["Y", 0.237, 0.3231, 0.704], ["O", 0.3078, 0.5028, 0.7239], ["O", 0.7467, 0.2538, 0.5731], ["Y", 0.5446, 0.9816, 0.925], ["Al", 0.6215, 0.7181, 0.7087], ["Al", 0.2241, 0.3735, 0.5313], ["N", 0.1453, 0.1458, 0.639], ["O", 0.6691, 0.3205, 0.8916], ["O", 0.7757, 0.6302, 0.5743], ["O", 0.5308, 0.1885, 0.6408], ["O", 0.4293, 0.5205, 0.7927], ["N", 0.1748, 0.771, 0.5092], ["Al", 0.4143, 0.1568, 0.53], ["O", 0.3185, 0.2901, 0.91], ["N", 0.166, 0.6353, 0.5913], ["Al", 0.0977, 0.0419, 0.5993], ["Al", 0.7332, 0.1411, 0.952], ["O", 0.7482, 0.7577, 0.5041], ["Y", 0.8571, 0.3734, 0.91], ["O", 0.1758, 0.9593, 0.7113], ["Al", 0.8609, 0.7095, 0.5357], ["O", 0.6796, 0.2142, 0.8162], ["Al", 0.6915, 0.1293, 0.7726], ["O", 0.9493, 0.3385, 0.6129], ["O", 0.4749, 0.0407, 0.5015], ["O", 0.8705, 0.3802, 0.7083], ["Al", 0.5908, 0.5068, 0.6367], ["Al", 0.2798, 0.5296, 0.6108], ["O", 0.0949, 0.1837, 0.7258], ["Al", 0.1551, 0.6228, 0.9304], ["O", 0.132, 0.5396, 0.8038], ["O", 0.9346, 0.0185, 0.6857], ["O", 0.4139, 0.3733, 0.9826], ["O", 0.4726, 0.8091, 0.9566], ["N", 0.8042, 0.5424, 0.937], ["O", 0.6562, 0.9809, 0.7879], ["O", 0.5781, 0.5935, 0.7387], ["O", 0.0383, 0.3315, 0.9396], ["O", 0.2277, 0.7522, 0.9285], ["O", 0.4857, 0.3399, 0.7453], ["Al", 0.1788, 0.7707, 0.621], ["Al", 0.082, 0.069, 0.6872], ["O", 0.4088, 0.6146, 0.6286], ["O", 0.8092, 0.2036, 0.6544], ["Al", 0.8229, 0.9097, 0.9235], ["O", 0.6438, 0.1752, 0.7208], ["O", 0.6932, 0.0531, 0.5995], ["O", 0.9542, 0.8191, 0.5553], ["O", 0.5744, 0.4922, 0.5799], ["O", 0.4997, 0.4963, 0.9033], ["O", 0.6057, 0.6351, 0.4615], ["O", 0.7217, 0.9767, 0.687], ["O", 0.5022, 0.1217, 0.8794], ["O", 0.8509, 0.2319, 0.9599], ["O", 0.1766, 0.7287, 0.7603], ["Al", 0.5191, 0.2521, 0.6966], ["Al", 0.4673, 0.4873, 0.7259], ["Al", 0.1712, 0.3563, 0.9132], ["O", 0.9589, 0.5998, 0.52], ["Y", 0.6456, 0.6467, 0.9069], ["Al", 0.0796, 0.5655, 0.6592], ["O", 0.3954, 0.9543, 0.7908], ["O", 0.8253, 0.6807, 0.8672], ["O", 0.921, 0.7963, 0.7997], ["O", 0.8755, 0.575, 0.7739], ["Al", 0.7889, 0.1137, 0.6992], ["N", 0.2937, 0.2412, 0.5039], ["Al", 0.1264, 0.626, 0.5345], ["N", 0.81, 0.8284, 0.6334], ["O", 0.0531, 0.6324, 0.8867], ["O", 0.4876, 0.481, 0.5028], ["Al", 0.1923, 0.5744, 0.7526]]}, "structure_after_r2scan": {"lattice_angstrom": [[11.347, 0.0, 0.0], [0.0, 11.347, 0.0], [0.0, 0.0, 31.477]], "sites_fractional": [["Al", 0.016, 0.0275, 0.4442], ["Ga", 0.2408, 0.2336, 0.444], ["Al", 0.0035, 0.4839, 0.4781], ["Ga", 0.2438, 0.7697, 0.4515], ["Al", 0.4677, 0.9759, 0.4509], ["Ga", 0.7999, 0.3068, 0.4452], ["Al", 0.5106, 0.5203, 0.4492], ["Ga", 0.7321, 0.732, 0.4454], ["As", 0.1155, 0.3798, 0.4101], ["As", 0.3781, 0.1201, 0.4027], ["As", 0.1234, 0.8829, 0.4013], ["As", 0.3598, 0.6239, 0.4081], ["As", 0.6266, 0.379, 0.4074], ["As", 0.8719, 0.1384, 0.4049], ["As", 0.6225, 0.8811, 0.4072], ["As", 0.8889, 0.6179, 0.4122], ["Al", 0.006, 0.2565, 0.3602], ["Ga", 0.2513, 0.9998, 0.3576], ["Al", 0.9975, 0.747, 0.3618], ["Ga", 0.243, 0.4962, 0.3621], ["Al", 0.5034, 0.2501, 0.3605], ["Ga", 0.7465, 0.0017, 0.3609], ["Al", 0.495, 0.7483, 0.3628], ["Ga", 0.7585, 0.5071, 0.3619], ["As", 0.1246, 0.125, 0.3154], ["As", 0.3754, 0.375, 0.3154], ["As", 0.1246, 0.625, 0.3154], ["As", 0.3754, 0.875, 0.3154], ["As", 0.6246, 0.125, 0.3154], ["As", 0.8754, 0.375, 0.3154], ["As", 0.6246, 0.625, 0.3154], ["As", 0.8754, 0.875, 0.3154], ["Al", 0.0, 0.0, 0.2704], ["Ga", 0.25, 0.25, 0.2704], ["Al", 0.0, 0.5, 0.2704], ["Ga", 0.25, 0.75, 0.2704], ["Al", 0.5, 0.0, 0.2704], ["Ga", 0.75, 0.25, 0.2704], ["Al", 0.5, 0.5, 0.2704], ["Ga", 0.75, 0.75, 0.2704], ["As", 0.1246, 0.375, 0.2253], ["As", 0.3754, 0.125, 0.2253], ["As", 0.1246, 0.875, 0.2253], ["As", 0.3754, 0.625, 0.2253], ["As", 0.6246, 0.375, 0.2253], ["As", 0.8754, 0.125, 0.2253], ["As", 0.6246, 0.875, 0.2253], ["As", 0.8754, 0.625, 0.2253], ["Al", 0.0, 0.25, 0.1802], ["Ga", 0.25, 0.0, 0.1802], ["Al", 0.0, 0.75, 0.1802], ["Ga", 0.25, 0.5, 0.1802], ["Al", 0.5, 0.25, 0.1802], ["Ga", 0.75, 0.0, 0.1802], ["Al", 0.5, 0.75, 0.1802], ["Ga", 0.75, 0.5, 0.1802], ["As", 0.1246, 0.125, 0.1352], ["As", 0.3754, 0.375, 0.1352], ["As", 0.1246, 0.625, 0.1352], ["As", 0.3754, 0.875, 0.1352], ["As", 0.6246, 0.125, 0.1352], ["As", 0.8754, 0.375, 0.1352], ["As", 0.6246, 0.625, 0.1352], ["As", 0.8754, 0.875, 0.1352], ["Al", 0.0086, 0.9932, 0.09], ["Ga", 0.2469, 0.2515, 0.0894], ["Al", 0.0036, 0.4962, 0.0876], ["Ga", 0.2476, 0.7505, 0.087], ["Al", 0.4898, 0.0061, 0.0903], ["Ga", 0.7531, 0.2523, 0.0903], ["Al", 0.5053, 0.4958, 0.0879], ["Ga", 0.7509, 0.7466, 0.0934], ["As", 0.1144, 0.3565, 0.0402], ["As", 0.3677, 0.1282, 0.0427], ["As", 0.1233, 0.876, 0.0369], ["As", 0.3727, 0.6183, 0.0427], ["As", 0.6426, 0.3791, 0.0419], ["As", 0.896, 0.1342, 0.0485], ["As", 0.6104, 0.8625, 0.0505], ["As", 0.8756, 0.6331, 0.047], ["Al", 0.0068, 0.2174, 0.9786], ["Ga", 0.2264, 0.029, 0.9912], ["Al", 0.9888, 0.7446, 0.9948], ["Ga", 0.2677, 0.4622, 0.0017], ["Al", 0.5063, 0.2528, 0.0022], ["Ga", 0.7637, 0.9856, 0.0276], ["Al", 0.5194, 0.7225, 0.9996], ["Ga", 0.751, 0.5333, 0.9951], ["Al", 0.8243, 0.14, 0.6022], ["O", 0.4592, 0.3171, 0.8406], ["Al", 0.1041, 0.2967, 0.6156], ["Al", 0.6762, 0.9266, 0.6351], ["O", 0.5913, 0.1523, 0.971], ["Al", 0.9227, 0.6468, 0.9185], ["Y", 0.3856, 0.0438, 0.6425], ["O", 0.3689, 0.0671, 0.5742], ["O", 0.3723, 0.8645, 0.4672], ["Al", 0.7996, 0.6525, 0.6316], ["Al", 0.9293, 0.8856, 0.6027], ["Al", 0.8442, 0.3547, 0.6562], ["Al", 0.3343, 0.9422, 0.8414], ["N", 0.2441, 0.4853, 0.9397], ["Al", 0.9855, 0.1892, 0.7671], ["O", 0.9022, 0.7881, 0.9486], ["O", 0.7411, 0.4457, 0.631], ["O", 0.3702, 0.1731, 0.6981], ["O", 0.0733, 0.518, 0.7195], ["Y", 0.6002, 0.6425, 0.5311], ["O", 0.1595, 0.7037, 0.6721], ["O", 0.934, 0.5889, 0.6467], ["O", 0.332, 0.4229, 0.5693], ["O", 0.6233, 0.6278, 0.9794], ["Al", 0.477, 0.4047, 0.5499], ["Al", 0.5605, 0.6046, 0.7967], ["O", 0.9385, 0.0427, 0.5907], ["Y", 0.3495, 0.8903, 0.537], ["Al", 0.0553, 0.4122, 0.8267], ["O", 0.4766, 0.7599, 0.5592], ["O", 0.9148, 0.4491, 0.8491], ["O", 0.3116, 0.8484, 0.6142], ["O", 0.3309, 0.983, 0.9495], ["Y", 0.0886, 0.7282, 0.8278], ["O", 0.1841, 0.8915, 0.843], ["O", 0.4168, 0.88, 0.8812], ["O", 0.8758, 0.3868, 0.4892], ["O", 0.6497, 0.6448, 0.656], ["N", 0.6569, 0.5296, 0.8354], ["Al", 0.9467, 0.4534, 0.7444], ["O", 0.7654, 0.7607, 0.7226], ["Al", 0.0615, 0.8784, 0.5182], ["O", 0.9962, 0.3416, 0.7802], ["Al", 0.577, 0.4128, 0.8625], ["Y", 0.8337, 0.4248, 0.5659], ["O", 0.0397, 0.6239, 0.9666], ["Y", 0.7653, 0.8596, 0.8339], ["Al", 0.3811, 0.2014, 0.8685], ["O", 0.6912, 0.8455, 0.9013], ["Al", 0.61, 0.1885, 0.5928], ["Al", 0.6451, 0.1787, 0.8672], ["Al", 0.4013, 0.3632, 0.7912], ["O", 0.1114, 0.1326, 0.468], ["Al", 0.1311, 0.8042, 0.7151], ["N", 0.1771, 0.4258, 0.6429], ["O", 0.0804, 0.8905, 0.6198], ["O", 0.2756, 0.281, 0.7769], ["Y", 0.2454, 0.0923, 0.7708], ["Y", 0.0833, 0.0432, 0.8679], ["O", 0.8455, 0.1319, 0.7524], ["O", 0.9653, 0.9401, 0.4837], ["O", 0.103, 0.1031, 0.9616], ["O", 0.5235, 0.8224, 0.7231], ["O", 0.5171, 0.253, 0.5529], ["N", 0.1484, 0.4826, 0.5043], ["Al", 0.4436, 0.7592, 0.6149], ["Al", 0.1595, 0.1516, 0.5204], ["Al", 0.5334, 0.8803, 0.774], ["O", 0.2852, 0.0955, 0.8459], ["Al", 0.3908, 0.4189, 0.9305], ["Al", 0.8147, 0.5544, 0.8301], ["O", 0.1252, 0.2634, 0.5592], ["O", 0.7212, 0.0804, 0.9001], ["O", 0.9165, 0.9446, 0.8792], ["O", 0.5872, 0.7583, 0.8068], ["Al", 0.8514, 0.874, 0.6899], ["O", 0.5157, 0.4146, 0.6744], ["O", 0.7715, 0.9867, 0.9682], ["O", 0.0612, 0.1015, 0.8041], ["O", 0.122, 0.3215, 0.8628], ["Al", 0.888, 0.7184, 0.7526], ["O", 0.1427, 0.0085, 0.545], ["Al", 0.3453, 0.8389, 0.9294], ["O", 0.53, 0.8809, 0.6335], ["O", 0.9753, 0.7946, 0.7148], ["Y", 0.2392, 0.3192, 0.7041], ["O", 0.3092, 0.4993, 0.7244], ["O", 0.7481, 0.2502, 0.5732], ["Y", 0.5464, 0.9776, 0.9258], ["Al", 0.6215, 0.7135, 0.7085], ["Al", 0.2263, 0.3704, 0.531], ["N", 0.1435, 0.1432, 0.639], ["O", 0.6727, 0.3167, 0.8915], ["O", 0.7807, 0.6244, 0.5741], ["O", 0.5309, 0.1852, 0.6405], ["O", 0.4305, 0.517, 0.7936], ["N", 0.1778, 0.7696, 0.5083], ["Al", 0.4155, 0.1532, 0.53], ["O", 0.3198, 0.2858, 0.9094], ["N", 0.1739, 0.6332, 0.5895], ["Al", 0.0974, 0.0386, 0.5992], ["Al", 0.7363, 0.1355, 0.9522], ["O", 0.7511, 0.7526, 0.5044], ["Y", 0.8618, 0.369, 0.9104], ["O", 0.1754, 0.9548, 0.7113], ["Al", 0.8649, 0.7042, 0.5354], ["O", 0.6835, 0.2069, 0.8164], ["Al", 0.6929, 0.1246, 0.7721], ["O", 0.9504, 0.3376, 0.613], ["O", 0.477, 0.0383, 0.5014], ["O", 0.8718, 0.3764, 0.7079], ["Al", 0.5883, 0.5048, 0.636], ["Al", 0.2823, 0.5256, 0.6105], ["O", 0.0965, 0.1801, 0.7258], ["Al", 0.1577, 0.6194, 0.9307], ["O", 0.1342, 0.5331, 0.8045], ["O", 0.9348, 0.0147, 0.686], ["O", 0.4157, 0.3685, 0.9826], ["O", 0.4802, 0.7963, 0.9536], ["N", 0.808, 0.5377, 0.9372], ["O", 0.6572, 0.976, 0.787], ["O", 0.579, 0.5886, 0.7387], ["O", 0.0419, 0.3301, 0.9417], ["O", 0.23, 0.7492, 0.9292], ["O", 0.4855, 0.3364, 0.7451], ["Al", 0.1804, 0.766, 0.6207], ["Al", 0.0823, 0.0652, 0.6873], ["O", 0.4149, 0.6081, 0.6287], ["O", 0.8101, 0.2001, 0.6538], ["Al", 0.8259, 0.9059, 0.9234], ["O", 0.6443, 0.1712, 0.7205], ["O", 0.6924, 0.0491, 0.5993], ["O", 0.9579, 0.814, 0.5549], ["O", 0.5766, 0.4883, 0.5791], ["O", 0.5031, 0.4913, 0.9036], ["O", 0.6069, 0.6333, 0.4611], ["O", 0.7227, 0.9728, 0.6861], ["O", 0.5052, 0.1179, 0.8799], ["O", 0.856, 0.2243, 0.9586], ["O", 0.1753, 0.7235, 0.7604], ["Al", 0.5199, 0.2482, 0.6963], ["Al", 0.4687, 0.4832, 0.7254], ["Al", 0.1725, 0.3516, 0.9138], ["O", 0.9636, 0.5964, 0.5191], ["Y", 0.6473, 0.6437, 0.9081], ["Al", 0.0804, 0.5592, 0.6613], ["O", 0.3966, 0.9501, 0.7902], ["O", 0.8277, 0.6765, 0.8676], ["O", 0.9202, 0.7927, 0.7995], ["O", 0.8756, 0.5715, 0.7739], ["Al", 0.7903, 0.1094, 0.6985], ["N", 0.2945, 0.2371, 0.504], ["Al", 0.1318, 0.6234, 0.5333], ["N", 0.8115, 0.8223, 0.633], ["O", 0.056, 0.6286, 0.8869], ["O", 0.4896, 0.4773, 0.5019], ["Al", 0.1936, 0.5692, 0.7535]]}, "definitions": "The barrier for holes is the channel's valence edge less the insulator's, and that for electrons is the insulator's conduction edge less the channel's. By our own rule, the glass's valence edge passes over one filled level for every 20 anions, which in oxides usually puts it 0.2 to 0.7 eV under the highest, and with nitrogen can put it further. Its conduction edge passes over up to as many empty levels that are spread over fewer than ten atoms.", "run_times": ["r²SCAN and HSE06 on the channel's crystal in our DFT code (8 atoms): 41 s on 16 vCPUs (AMD EPYC).", "melt, quench and vibrations of the glass with PET-MAD, 6 runs (119 atoms): 2,649 to 3,465 s each on 4 vCPUs (AMD EPYC).", "r²SCAN relaxation of the glass in our DFT code, 6 runs (119 atoms): 105 to 296 s each on 16 vCPUs (AMD EPYC, Intel Xeon).", "levels of the glass in our DFT code, once with HSE06 and twice with dielectric-dependent PBE0, 6 runs (119 atoms): 175 to 276 s each on 16 vCPUs (AMD EPYC, Intel Xeon).", "melt and quench of the insulator on the channel with PET-MAD, 10 runs (245 atoms): 1,083 to 1,680 s each on 16 vCPUs (AMD EPYC).", "r²SCAN relaxation of the stack in our DFT code, 10 runs (245 atoms): 152 to 309 s each on 16 vCPUs (AMD EPYC, Intel Xeon)."]}